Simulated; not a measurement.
{"step": "Ir(cod)(Cp)* → Ir(cod)* + (Cp)*", "covered_by": "O*, 12 in the cell, or 7.4 a nm²", "abbreviations": {"cod": "1,5-cyclooctadiene, C8H12", "Cp": "cyclopentadienyl, C5H5"}, "face": "Ir(111)", "about": "Part of a network of reactions for the thermal atomic layer deposition of Ir on itself. The slab was cut from the crystal at rev-vdW-DF2's lattice (a = 3.859 Å), and is 11.1 Å thick, with its lowest 67% of atoms held. In rev-vdW-DF2's tests of this slab with Cl, CO and an adatom, a finer k-mesh than the energies' moved an energy of adsorption by up to 0.02 eV (1.0%), a wider cell (where the site was the same) by 0.05 eV (2.3%), and more held layers by 0.06 eV (2.9%), where the percentages are of those energies' mean size.", "method": "Plane-wave PAW DFT in our DFT code. rev-vdW-DF2 made the structures and vibrations, from starts that learned potentials proposed, and r²SCAN+rVV10, optB88-vdW and RPBE are single points on those structures. optB88-vdW is close kin to rev-vdW-DF2, so their agreement shows little. RPBE has no dispersion, so it binds large fragments too weakly, to the slab and to each other. A star marks what is adsorbed. Energies are electronic, with no zero-point energy unless they say so. PET-MAD ran with D3 dispersion. The slab is Ir150, with its lowest 100 atoms held, in a cell of 1.61 nm² by 32.5 Å, with a dipole correction. Its k-mesh is 2×2 shifted for structures and 3×3 shifted for energies, which are extrapolated from a Gaussian smearing of 0.2 eV. Each energy had a search for lower electronic states. rev-vdW-DF2's also tested for a magnet, and the other methods have spin only where it found one. In a bond or a structure the slab's atoms are marked (s) and the layer's (l), and z is from the slab's highest atom under the layer alone. Atoms count as bonded within 1.22 times the sum of their covalent radii plus 0.1 Å, and hollows of different stacking aren't told apart. Wavenumbers are with the slab held still, so by the reduced mass the stretch of a bond to one of its atoms is too low, by up to about half where that atom is much the lighter. The layer is held still too, so the stretch of a heavy atom's bond to one of its light atoms can be several times too low. The layer's copies are spectators, and whatever the equation names is added to them. Every structure has that same count, which stay whole on the slab but are arranged anew, and its energy is taken against the layer alone, as its own search arranged it, which needn't be the lowest way. What is added can squeeze the spectators into the rest of a small cell, which can cost more than on a wide face at this coverage. Only a metal atom that is added, bare or in a complex, may bond to spectators, and not if one of its ligands is their like. Any other bond to one counts as another species, and so as another step. Whether such a layer would form, or last at a process's temperature, isn't tested here. Each reactant and product is at its lowest found, in a cell of its own with the whole layer. But Ir(cod)(Cp)* was sought by landing the free molecule, so a lower form may lie behind a barrier. A path may pass through such a form, and the values still count from the given one.", "the_layer_alone_in_rev-vdW-DF2": {"copies_by_their_bonds": {"O to 3 Ir": 12}}, "search": "The learned potential PET-MAD began 32 scans, tried tops in 112 further arrangements of the spectators, and refined the lowest. DFT tried 2 of its lowest paths, and a lower one may exist. Moves between sites, of the spectators too, are taken to be faster than the step.", "known_errors": ["Against 15 barriers of small molecules on Ru, Rh, Ir and NiAl, derived from measurements (three are those of functionals that match molecular beams, one of them RPBE), the mean absolute error was 0.41 eV (46% of the mean size) in rev-vdW-DF2, 0.50 (55%) in r²SCAN+rVV10, 0.35 (39%) in optB88-vdW and 0.16 (18%) in RPBE. On average rev-vdW-DF2 put the 7 from the gas 0.56 eV (77%) too low, the 5 splittings on the surface 0.29 eV (31%) too low and the 3 recombinations 0.28 eV (22%) too high. In rev-vdW-DF2, 29 differences between them of over 0.2 eV (0.87 on average) were 58% off, and 86% had the right sign. So rev-vdW-DF2 missed our pass mark (0.2 eV and 25%, with differences under 50% off and 85% right in sign). RPBE met it. Trends between faces are barely tested. No measured case had a halogen, a precursor or a large ligand, or was on Mo or a silicide.", "In all 26 whole reactions that were checked against tabulated enthalpies (of metal halides, carbonyls and RuO₄), all four methods put the way from the gaseous precursor to the film too far uphill, by a mean 1.6 to 1.9 eV a molecule (47% to 57% of the mean size). Their spread doesn't show this error, and how it's shared among the steps is unknown.", "That check is of clean faces. Among spectators only two values were checked, water's binding among O on Ru and CO's barrier to burning among O on Rh (with 0.44 of a layer, against the measured 0.5), and the mean absolute error was 0.18 eV (20% of the mean size) in rev-vdW-DF2, 0.33 (37%) in r²SCAN+rVV10, 0.18 (21%) in optB88-vdW and 0.27 (30%) in RPBE. These are too few for a pass.", "A lower arrangement may exist. A fragment that is no step's reactant has seldom had such a start.", "Of 161 random states and tops on covered faces, a search twice as long from another seed found one lower by over 0.1 eV for 29 (18%), by 1.12 eV at most, and only a higher one for 25. It found one for 1 of the 2 that had none.", "In 14 random cases with no spin in the narrower cells, VASP's r²SCAN+rVV10 gave the saddles' heights over their two ends within 0.008 eV of this program's on average (1.0% of their mean size), and 0.04 eV at worst."], "outcome": "The top is a saddle that was converged on DFT's forces, with a negative curvature along its mode. DFT relaxations from its two sides gave the structures before and after it. Those could stop at 0.05 eV/Å, so either may be a shelf and no true minimum. It's the highest point of a path of several stages, not all of which DFT followed.", "top_above_the_reactants_eV": {"covered": {"rev-vdW-DF2": 1.79, "r²SCAN+rVV10": 1.87, "optB88-vdW": 1.58, "RPBE": 2.34, "range": "0.76 eV, 40% of their mean size (0.29 eV without RPBE)"}, "clean": {"optB88-vdW": 1.03, "RPBE": 1.25}}, "top_above_the_free_molecule_eV": {"covered": {"rev-vdW-DF2": 0.28, "r²SCAN+rVV10": 0.04, "optB88-vdW": -0.08, "RPBE": 2.55, "range": "2.63 eV, 357% of their mean size (0.36 eV without RPBE)", "signs": "differ"}, "clean": {"r²SCAN+rVV10": -0.48, "optB88-vdW": -0.26, "RPBE": 1.75}}, "rise_of_the_top_from_the_clean_face_eV": {"r²SCAN+rVV10": 0.51, "optB88-vdW": 0.18, "RPBE": 0.79, "signs": "agree"}, "rates": {"about": "By transition-state theory, at kT/h over the highest in free energy of the top and the two sides, with no tunnelling, diffusion or count of equivalent paths. Where two fragments meet, a constant is per site, and is to be multiplied by both coverages. The adsorbate's atoms vibrate harmonically on a rigid slab, with imaginary modes and those under 50 cm⁻¹ raised to that, which understates the entropy of what is loosely bound. They leave out the layer's own vibrations and the entropy of its arrangements. The products apart have no energy here, so no rise to them is counted.", "°C": [200, 300, 400], "forward": {"rev-vdW-DF2_zero_point_change_to_the_top_eV": -0.04, "rev-vdW-DF2_prefactor_over_the_top_at_300_°C_per_s": "1.9e+13", "log10_rate_constant_per_s": {"rev-vdW-DF2": [-5.5, -2.1, 0.3], "r²SCAN+rVV10": [-6.4, -2.9, -0.4], "optB88-vdW": [-3.3, -0.3, 1.8], "RPBE": [-11.4, -7.0, -3.9], "range": [8.1, 6.7, 5.7], "range_without_RPBE": [3.1, 2.6, 2.2]}}, "from_the_gas": {"about": "Of an ideal gas that is trapped at every collision, and then either leaves or takes this step, on 15 sites a nm². It assumes a free way to where the path begins, which may be a ready hole in the layer, so the real chance may be orders of magnitude lower.", "collisions_per_site_and_s_at_10_Pa": [4200.0, 3800.0, 3500.0], "log10_chance_per_collision_if_the_way_in_is_free": {"rev-vdW-DF2": [-8.3, -7.6, -7.1], "r²SCAN+rVV10": [-5.7, -5.4, -5.2], "optB88-vdW": [-4.4, -4.4, -4.3], "RPBE": [-32.5, -27.5, -24.0], "range": [28.1, 23.1, 19.7], "range_without_RPBE": [3.9, 3.2, 2.8]}}}, "in_rev-vdW-DF2": {"apart": {"Ir(cod)(Cp)*": "C to 1 Ir"}, "along_the_path": {"before": {"eV_against_the_top_on_the_structures_mesh": -0.5, "parting_Ir1–C30_Å": 2.2, "bonded": "Ir to 1 Ir; Ir to a spectator's O"}, "top": {"eV_against_the_top_on_the_structures_mesh": 0.0, "parting_Ir1–C30_Å": 2.97, "bonded": "Ir to 1 Ir; Ir to a spectator's O"}, "after": {"eV_against_the_top_on_the_structures_mesh": -1.58, "parting_Ir1–C30_Å": 4.99, "bonded": "Ir to 3 Ir; C to 1 Ir (×2); Ir to a spectator's O"}}, "at_the_top": {"bonds_to_the_slab_Å": {"Ir1–Ir(s)": [2.71]}, "own_bonds_Å": {"Ir1–C2": 2.14, "Ir1–C4": 2.16, "C2–C4": 1.42, "C4–C6": 1.51, "C6–C9": 1.54, "Ir1–C12": 2.21, "C9–C12": 1.51, "Ir1–C14": 2.17, "C12–C14": 1.41, "C14–C16": 1.53, "C2–C19": 1.51, "C16–C19": 1.55, "C22–C24": 1.39, "C24–C26": 1.45, "C26–C28": 1.38, "C22–C30": 1.43, "C28–C30": 1.45}, "bader_charge_e": 0.85, "bader_charges_e": {"Ir1": 0.59, "C2": -0.07, "C4": -0.06, "C6": 0.05, "C9": 0.05, "C12": -0.08, "C14": -0.11, "C16": 0.04, "C19": 0.04, "C22": -0.04, "C24": -0.01, "C26": -0.02, "C28": -0.04, "C30": -0.08}, "work_function_eV": {"the_layer_alone": 6.26, "with_it": 4.95}, "wavenumbers_cm-1": "84i 35 53 65 82 87 100 106 121 133 144 152 170 213 244 260 300 349 378 450 478 502 522 537 574 586 625 671 690 695 732 772 782 790 808 837 850 858 876 877 886 939 959 967 974 979 995 1002 1008 1046 1052 1088 1117 1155 1163 1169 1193 1200 1219 1227 1253 1276 1278 1282 1309 1322 1339 1351 1379 1421 1426 1440 1443 1453 1454 1462 2906 2920 2940 2947 2984 3001 3004 3021 3027 3040 3043 3092 3122 3132 3149 3151 3184", "to_the_nearest_spectators_Å": ["Ir1–O(l) 2.02", "H13–O(l) 2.03", "H10–O(l) 2.26"], "structure_Å": "Ir1 0.00 0.00 2.41; C2 1.10 -0.80 4.06; H3 1.27 -1.86 3.84; C4 1.93 0.13 3.37; H5 2.65 -0.28 2.66; C6 2.30 1.46 4.00; H7 3.30 1.75 3.66; H8 2.36 1.32 5.09; C9 1.30 2.57 3.65; H10 1.71 3.20 2.85; H11 1.15 3.25 4.52; C12 -0.05 2.06 3.21; H13 -0.56 2.72 2.52; C14 -0.86 1.21 3.99; H15 -1.94 1.26 3.81; C16 -0.42 0.76 5.39; H17 -1.31 0.58 6.00; H18 0.11 1.60 5.87; C19 0.48 -0.50 5.40; H20 1.28 -0.40 6.16; H21 -0.12 -1.38 5.71; C22 -3.28 -2.09 3.44; H23 -4.03 -1.31 3.40; C24 -3.52 -3.46 3.46; H25 -4.50 -3.94 3.44; C26 -2.25 -4.16 3.61; H27 -2.12 -5.24 3.62; C28 -1.25 -3.21 3.71; H29 -0.19 -3.41 3.82; C30 -1.89 -1.91 3.67; H31 -1.49 -1.00 4.11; Ir(s) 0.69 0.80 -0.09; O(l) 0.54 -1.73 1.52; O(l) -2.09 2.40 1.21; O(l) 1.97 4.75 1.24"}}, "notes": ["On the clean face, the saddle's mode hardly changes the reacting Ir–C distance, so it's mainly another motion, such as a turn, a slide or an approach to the slab.", "The two faces' tops are bound in unlike ways, so their difference includes a change of path.", "In RPBE the reactant lies above the free molecule at this structure, so barriers and rates from that state mean little there."], "doubts": ["The barrier to getting through the layer from the gas has no estimate here, and may be what limits this step."], "run_times": ["a search for a fragment's layers with the learned potential PET-MAD (179 atoms): 2,130 s on 16 vCPUs (AMD EPYC).", "anneals by molecular dynamics, and relaxations with a learned potential, and not DFT (162 atoms): 146 s on one shared H100.", "relaxations with a learned potential, and not DFT (162 atoms): 1 s on one shared H100.", "rev-vdW-DF2 relaxation of a slab in our DFT code, 4 runs (162 atoms): 179 to 242 s each on 16 vCPUs (AMD EPYC).", "a run of our DFT code that needed more memory, 3 runs (162 to 193 atoms): 199 to 370 s each on 16 vCPUs (AMD EPYC, Intel Xeon).", "rev-vdW-DF2 single point on a slab in our DFT code, with a search for lower electronic states, 2 runs (162 atoms): 723 to 805 s each on 32 vCPUs (AMD EPYC, Intel Xeon).", "a search for a fragment's poses with the learned potential PET-MAD (181 atoms): 1,373 s on 16 vCPUs (AMD EPYC).", "a search for a step's saddles with the learned potential PET-MAD, 2 runs (181 to 193 atoms): 4,639 to 6,575 s each on 16 vCPUs (AMD EPYC).", "a search for a fragment's poses among spectators with the learned potential PET-MAD (193 atoms): 1,019 s on 16 vCPUs (Intel Xeon).", "rev-vdW-DF2 search for a saddle and its ends in our DFT code, with the learned potential PET-MAD choosing the steps (193 atoms): 5,765 s on 16 vCPUs (Intel Xeon).", "r²SCAN+rVV10 single point on a slab in our DFT code, with a search for lower electronic states, 2 runs (162 to 193 atoms): 968 to 1,262 s each on 16 vCPUs (AMD EPYC, Intel Xeon).", "optB88-vdW single point on a slab in our DFT code, with a search for lower electronic states, 2 runs (162 to 193 atoms): 267 to 636 s each on 16 vCPUs (AMD EPYC, Intel Xeon).", "RPBE single point on a slab in our DFT code, with a search for lower electronic states, 2 runs (162 to 193 atoms): 201 to 433 s each on 16 vCPUs (AMD EPYC, Intel Xeon).", "rev-vdW-DF2 single point on a slab in our DFT code, with a search for lower electronic states (162 atoms): 91 s on 16 vCPUs (AMD EPYC).", "a run of our DFT code that needed more memory (193 atoms): 1,015 s on 32 vCPUs (AMD EPYC).", "rev-vdW-DF2 single point on a slab in our DFT code, with a search for lower electronic states (193 atoms): 965 s on 60 vCPUs (AMD EPYC).", "rev-vdW-DF2 force constants of an adsorbate by finite differences in our DFT code, 6 runs (193 atoms): 1,683 to 5,385 s each on 16 vCPUs (AMD EPYC, Intel Xeon)."]}